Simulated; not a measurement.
{"formula": "Mg5Zn3In3", "space_group": "P1", "property": "Bader charges", "method": {"name": "r²SCAN, with Bader's analysis of the density", "program": "our DFT code", "known_error": "In our tests on over 100 crystals, our DFT code's and VASP's mean charges of an element differed by 0.01 e in the median, and by about 0.3 e at most, in perchlorates, where our DFT code's match a calculation with all the electrons."}, "notes": ["Sites are numbered by element in the order of the structure's list, and are given only where an element's atoms differ by 0.05 e or more.", "A Bader charge is not an oxidation state: in a salt it's usually smaller, and in an alloy it also counts how the atoms share the space.", "Our own script averages the atoms' charges, and gives any maximum of the density on a bond between two like atoms of a non-metal or metalloid to those atoms.", "Electrons between the atoms, as in an electride, count as an atom's unless the density has a maximum there."], "values": {"mean_charges_e": {"Mg": 1.46, "Zn": -1.53, "In": -0.9}, "charges_of_unlike_sites_e": {"Zn1": -0.98, "Zn2": -1.82, "Zn3": -1.81, "In1": -0.82, "In2": -0.82, "In3": -1.06}, "mean_basin_volumes_Å3": {"Mg": 7.5, "Zn": 30.5, "In": 32.7}}, "structure": {"cell": {"a": 5.127, "b": 6.166, "c": 8.239, "alpha": 111.97, "beta": 108.21, "gamma": 90.26}, "sites": [["Mg", "1a", 0, 0, 0], ["Mg", "1a", 0.0138, 0.5053, 0.9901], ["Mg", "1a", 0.3501, 0.3493, 0.6988], ["Mg", "1a", 0.3744, 0.8646, 0.7091], ["Mg", "1a", 0.48, 0.0617, 0.3494], ["Zn", "1a", 0.179, 0.4365, 0.3494], ["Zn", "1a", 0.5247, 0.7567, 0.0219], ["Zn", "1a", 0.853, 0.0836, 0.6772], ["In", "1a", 0.5602, 0.3188, 0.1063], ["In", "1a", 0.8043, 0.5624, 0.5925], ["In", "1a", 0.9774, 0.8612, 0.3498]], "relaxed_in": "r²SCAN", "starting_structure": "a calculated one from the Alexandria database"}, "ground_state": {"method": "r²SCAN", "program": "our DFT code", "energy_above_hull_meV_per_atom": 101, "magnetic_order": "none"}, "notes_on_the_results": {"notes": ["The remaining notes are on the crystal's structure and ground state.", "The crystal's structure is within 0.1 Å of space group Cm."]}, "run_times": {"this_property": ["Our DFT code, r²SCAN single point with Bader charges (11 atoms, 420 k-points): 50 s on 16 vCPUs (Intel Xeon)."]}}